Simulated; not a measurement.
{"formula": "Sr2MnRh4Sb3", "space_group": "P-4m2", "property": "plasma frequency and Fermi velocity", "method": {"name": "r²SCAN", "program": "The DFT code and BoltzTraP2 26.3.1", "known_error": "In our tests on 28 metals, its plasma frequencies missed the measured ones by 13% in the median and were mostly too high, most of all in the magnets Fe and FeSn, at 1.7 and 2.6 times the measured."}, "notes": ["BoltzTraP2 interpolated the bands from 840 irreducible k-points. The sums over the Fermi surface are at 300 K, without spin–orbit coupling. The plasma frequency is Drude's, unscreened. All electrons are taken to have one mean free path λ, which isn't calculated. Correlations that make electrons heavier are left out.", "These are the figures of the magnetic order that is given, and can change much with that order.", "The remaining notes are on the crystal's structure and ground state.", "r²SCAN can give a metal moments that are too large, or that the real one lacks, and can choose the wrong order."], "values": {"plasma_frequency_eV": 2.25, "rms_fermi_velocity_1e5_m_per_s": 2.79, "resistivity_times_mean_free_path_1e-16_ohm_m2": 29.9, "lowest_plasma_frequency_eV": 1.1, "highest_plasma_frequency_eV": 2.65, "resistivity_times_mean_free_path_along_best_axis_1e-16_ohm_m2": 21.8, "resistivity_times_mean_free_path_along_worst_axis_1e-16_ohm_m2": 117}, "structure": {"cell": {"a": 4.421, "c": 10.858}, "sites": [["Sr", "2g", 0, 0.5, 0.2471], ["Mn", "1a", 0, 0, 0], ["Rh", "1c", 0.5, 0.5, 0.5], ["Rh", "1d", 0, 0, 0.5], ["Rh", "2g", 0, 0.5, 0.8738], ["Sb", "1b", 0.5, 0.5, 0], ["Sb", "2g", 0, 0.5, 0.6334]], "relaxed_in": "r²SCAN", "starting_structure": "a calculated one from the Alexandria database"}, "ground_state": {"method": "r²SCAN", "program": "dft", "energy_above_hull_meV_per_atom": 3, "magnetic_order": "antiferromagnetic"}, "notes_on_the_results": {"notes": ["The plasma frequency is 2.65 eV in the ab plane and 1.10 along c, with a root mean square of 2.25. On their own k-mesh, these sums have 0.53 states per eV and atom at the Fermi level.", "The resistivity times λ is 21.8 × 10⁻¹⁶ Ω m² in the ab plane and 117 along c, with a harmonic mean of 29.9."]}, "run_times": {"this_property": ["r²SCAN single point with band energies, 11 runs (20 atoms, 243 k-points, spin-polarised): from 63 s (bands at 30 k-points) to 5.8 min (bands at 320 k-points) on 16 vCPUs (AMD EPYC), summing to 43 min.", "BoltzTraP2, band interpolation and Boltzmann transport, 5 runs (20 atoms, 18 bands): from 4 s (30 irreducible k-points) to 9 s (840 irreducible k-points) on 4 vCPUs (AMD EPYC), summing to 26 s.", "Together these used 11 vCPU-hours."]}}